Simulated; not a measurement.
{"material": "amorphous SiO₂/largely crystalline HfO₂ with an oxide layer of 75% Tb and 25% Y", "family": "dipole layers between amorphous silica and largely crystalline hafnia", "design": {"dopant": "Tb", "codopant": "Y", "share": 25}, "added_cations_1e14_per_cm2": {"Tb": 5.44, "Y": 1.81}, "method": "Learned potentials made this structure. NEP89 quenched the two films, and PET-MAD relaxed them, and then, with every mass set to 25 u, melted the middle of the stack at 5000 K, held it at 3200 K for 4.5 ps, cooled it to 1400 K in 9 ps and then to 100 K, and relaxed it. r²SCAN in our DFT code at 500 eV (PAW, Γ point, dipole correction) then relaxed it for up to 12 steps, towards 0.12 eV/Å. Atoms tagged 0 stayed where the potentials put them, and those tagged 2 moved as one body. The undoped stacks' and crystalline oxides' values were calculated beforehand in our DFT code, with the same PAW files. A threshold shift is the vacuum step of a blank, which is the same stack with a layer of HfO₂, less this stack's. The learned potential is poor for open 4f shells, so it melted Y in place of Tb, and only the DFT relaxation tells the two apart. There Tb is trivalent, with its 4f electrons held in the core, so their levels are left out of the gap.", "check_against_measurements": "This method missed its check: for six elements, differences between mean shifts were 0.32 V off, where 0.25 was allowed and predicting no change gives 0.44. That supports a large change's direction, and not its size. The other quantities are unchecked. No measured shift was compared for Tb. Measured with Y alone, in other stacks: −0.14 V for 0.1 nm of its oxide, and −0.22 V for 0.7 nm (Zheng et al., IEEE Transactions on Electron Devices, 2022).", "limits": "There is no silicon channel, gate metal or fixed charge, and the layer was put at the interface by hand. The potentials have no explicit long-range electrostatics. PET-MAD's energies favour large dipoles more than r²SCAN's do, so it probably exaggerates differences between layers. The slab's free faces can set its gap. The melt's height is fixed by an assumed volume for each oxide, which the added thickness mostly repeats.", "note": "This is one small glass. Its step scatters from glass to glass by 0.6 to 1.2 V, depending on the layer, so only the mean of many is a prediction. A state's shares are as our DFT code divides it among the atoms, and another division would give other shares.", "caution": "Some of these results are doubtful; see the notes after them.", "zero_of_the_shifts": "The blank only adds HfO₂ to HfO₂, which should shift nothing, yet its vacuum step lies 0.26 ± 0.05 V from that of the stack with no layer, for an unknown cause. So the zero of these shifts is unsure by about that much, and those from the blank were mostly more negative than the measured ones.", "threshold_shift_of_all_cells_V": {"mean": -0.45, "standard_error": 0.07, "cells": 126, "mean_from_the_stack_with_no_layer": -0.193}, "r2SCAN": {"vacuum_step_hafnia_less_silica_eV": -1.398, "slab_gap_eV": 4.231, "highest_filled_state_shares": {"Si": 0.03, "O": 0.95, "Hf": 0.0, "Tb": 0.01, "Y": 0.0}, "lowest_empty_state_shares": {"Si": 0.0, "O": 0.4, "Hf": 0.59, "Tb": 0.01, "Y": 0.0}, "threshold_shift_V": -0.443, "largest_force_left_eV_per_angstrom": 0.097, "dopants": {"Tb": {"effective_coordination_number": 5.28, "oxygen_bond_angstrom": 2.255, "share_of_its_oxygens_on_Si": 0.57, "share_of_its_oxygens_on_Hf": 0.57}, "Y": {"effective_coordination_number": 5.41, "oxygen_bond_angstrom": 2.315, "share_of_its_oxygens_on_Si": 0.62, "share_of_its_oxygens_on_Hf": 0.54}}, "Si_O_Si_bridges": 38, "oxygens_on_one_Si": 20, "O_O_bonds": 0}, "structure_from_the_learned_potentials": {"cell_angstrom": [10.5, 10.5, 29.0], "elements": "Si O O O O Si Si O O O Si O Si O O Si Si O Si Si O O O O O O O Si O O Si O O O O O O O Si O Si Si O O Si O Si O O O O Si O O O O Si O O O Si O O Si O O Si O O Si Si Si O O O O Hf O O Hf Hf O O O O O Hf O O O O O Hf O O O Hf O O O O O O Hf O O Hf Hf Hf O O O O O Hf O O Hf Hf Hf O O Hf O O Hf O O O O Hf Hf O O Hf O Hf O Hf Hf O Hf Hf O Tb O O O Y O O Tb O Tb O Tb O O O O O Tb Tb Y", "tags": "11111010010010001101010101001101001111001001101010010010000111100101101111211121121112111212112221221111212212122111111222222121212211222212222211111111111111111111", "positions_angstrom": [[9.098, 4.721, 11.556], [6.922, 2.126, 13.1], [2.884, 8.773, 10.871], [8.457, 8.494, 12.702], [5.865, 9.789, 15.142], [1.683, 9.349, 5.772], [9.114, 6.975, 9.433], [3.358, 4.165, 8.367], [4.925, 0.256, 5.529], [8.412, 8.327, 9.836], [9.61, 0.079, 5.956], [5.833, 0.377, 7.996], [3.156, 1.844, 11.333], [0.012, 7.313, 8.648], [5.95, 8.423, 5.2], [5.747, 9.278, 8.266], [8.26, 2.266, 9.924], [6.877, 1.511, 10.491], [7.364, 8.308, 6.044], [1.944, 10.29, 15.457], [2.105, 6.207, 7.615], [10.46, 7.79, 14.197], [8.967, 1.576, 5.778], [0.054, 3.932, 11.902], [4.511, 8.769, 7.32], [5.326, 8.766, 9.741], [7.072, 8.589, 7.627], [4.584, 9.181, 5.726], [8.436, 4.891, 12.986], [2.027, 0.686, 11.743], [1.116, 0.447, 8.077], [0.292, 4.858, 16.508], [8.209, 4.13, 6.468], [3.106, 8.949, 5.048], [5.183, 8.465, 17.428], [4.815, 7.553, 12.053], [9.43, 1.385, 10.607], [4.565, 1.567, 12.014], [8.014, 2.541, 6.7], [8.266, 6.064, 8.368], [4.739, 8.999, 15.923], [0.682, 6.831, 7.243], [0.907, 7.991, 6.165], [0.392, 8.984, 11.72], [6.165, 1.272, 12.006], [1.533, 2.036, 8.062], [9.968, 8.892, 13.153], [8.243, 2.182, 8.272], [1.634, 4.967, 10.066], [2.145, 10.183, 7.084], [6.48, 2.259, 6.292], [1.627, 9.751, 10.976], [10.131, 0.107, 7.513], [10.202, 5.732, 6.587], [5.739, 4.98, 14.445], [7.892, 6.78, 5.875], [8.597, 5.654, 6.819], [3.987, 2.076, 7.102], [8.492, 9.428, 5.636], [9.44, 6.083, 10.762], [1.573, 4.559, 11.638], [3.713, 6.547, 9.694], [8.293, 3.781, 10.487], [5.31, 1.259, 6.733], [0.48, 10.253, 5.078], [3.43, 1.934, 9.75], [3.064, 2.584, 8.3], [1.181, 10.256, 9.523], [6.434, 10.182, 12.169], [2.675, 5.5, 8.935], [4.224, 7.846, 10.592], [1.788, 5.539, 16.594], [0.182, 2.825, 20.159], [4.466, 7.609, 15.07], [1.986, 9.342, 22.138], [7.394, 4.686, 16.471], [0.017, 1.695, 16.633], [2.154, 9.473, 14.116], [8.984, 9.342, 22.136], [3.672, 9.617, 18.618], [2.019, 6.93, 19.864], [3.736, 9.016, 23.95], [3.91, 8.045, 19.928], [1.575, 1.381, 15.147], [0.165, 0.212, 20.254], [1.981, 1.369, 21.936], [0.097, 4.281, 18.658], [9.239, 8.238, 17.895], [3.742, 5.524, 20.231], [5.485, 4.09, 22.136], [7.309, 2.78, 20.027], [8.986, 4.094, 22.14], [5.496, 6.788, 19.858], [2.012, 8.307, 18.357], [3.734, 1.323, 23.89], [0.234, 6.575, 23.901], [3.736, 10.454, 22.42], [9.013, 5.632, 18.358], [7.235, 6.574, 23.896], [1.986, 4.093, 22.135], [1.998, 0.314, 18.442], [7.359, 0.236, 20.136], [3.725, 0.224, 20.339], [5.502, 1.681, 19.785], [0.238, 3.764, 23.95], [1.543, 6.964, 15.937], [5.484, 7.869, 23.526], [0.234, 10.456, 22.421], [8.959, 6.983, 19.813], [7.234, 3.764, 23.952], [0.262, 5.529, 20.303], [0.234, 9.017, 23.949], [8.982, 1.37, 21.94], [0.195, 8.031, 20.059], [7.288, 4.229, 18.473], [3.198, 4.854, 16.271], [5.577, 5.704, 18.122], [8.969, 1.621, 19.821], [0.326, 9.471, 18.545], [8.984, 7.87, 23.527], [8.986, 6.621, 21.942], [3.736, 6.573, 23.898], [5.484, 2.618, 23.526], [5.482, 1.369, 21.94], [0.234, 1.323, 23.893], [5.894, 6.06, 15.957], [7.233, 9.015, 23.951], [3.621, 2.685, 19.819], [5.482, 6.617, 21.943], [1.313, 2.751, 17.886], [8.985, 2.618, 23.526], [1.984, 7.871, 23.53], [7.388, 7.269, 15.434], [7.145, 7.989, 19.616], [0.235, 5.208, 22.427], [5.486, 9.34, 22.134], [3.736, 5.207, 22.425], [7.236, 1.322, 23.897], [1.893, 1.681, 19.868], [7.235, 5.206, 22.424], [1.984, 6.621, 21.945], [1.985, 2.618, 23.522], [7.236, 10.456, 22.423], [3.735, 3.764, 23.95], [7.476, 3.664, 14.42], [1.95, 5.708, 12.64], [5.653, 3.045, 18.202], [1.858, 5.559, 18.307], [9.512, 6.838, 16.044], [9.05, 3.01, 18.111], [0.612, 10.074, 16.433], [8.364, 9.982, 11.045], [9.577, 2.428, 15.081], [6.371, 8.376, 13.459], [9.296, 0.499, 18.021], [7.241, 9.603, 18.154], [7.206, 5.482, 20.251], [2.419, 3.16, 11.95], [9.866, 10.489, 13.437], [3.362, 9.892, 16.328], [5.378, 0.312, 18.346], [3.832, 4.22, 18.307], [2.398, 7.34, 13.942], [0.289, 1.846, 13.266]]}, "structure_after_r2SCAN": {"cell_angstrom": [10.5, 10.5, 29.0], "elements": "Si O O O O Si Si O O O Si O Si O O Si Si O Si Si O O O O O O O Si O O Si O O O O O O O Si O Si Si O O Si O Si O O O O Si O O O O Si O O O Si O O Si O O Si O O Si Si Si O O O O Hf O O Hf Hf O O O O O Hf O O O O O Hf O O O Hf O O O O O O Hf O O Hf Hf Hf O O O O O Hf O O Hf Hf Hf O O Hf O O Hf O O O O Hf Hf O O Hf O Hf O Hf Hf O Hf Hf O Tb O O O Y O O Tb O Tb O Tb O O O O O Tb Tb Y", "tags": "11111010010010001101010101001101001111001001101010010010000111100101101111211121121112111212112221221111212212122111111222222121212211222212222211111111111111111111", "positions_angstrom": [[9.064, 4.822, 11.5], [7.02, 2.062, 12.999], [2.952, 8.757, 10.788], [8.502, 8.434, 12.486], [6.192, 9.842, 15.194], [1.683, 9.349, 5.772], [9.095, 7.037, 9.395], [3.358, 4.165, 8.367], [4.925, 0.256, 5.529], [8.434, 8.426, 9.739], [9.61, 0.079, 5.956], [5.833, 0.377, 7.996], [3.17, 1.835, 11.286], [0.012, 7.313, 8.648], [5.95, 8.423, 5.2], [5.747, 9.278, 8.266], [8.263, 2.367, 9.907], [6.896, 1.566, 10.43], [7.364, 8.308, 6.044], [2.09, 10.359, 15.07], [2.105, 6.207, 7.615], [10.37, 7.875, 14.185], [8.967, 1.576, 5.778], [0.004, 4.009, 11.818], [4.511, 8.769, 7.32], [5.379, 8.722, 9.732], [7.072, 8.589, 7.627], [4.584, 9.181, 5.726], [8.433, 5.02, 12.938], [2.062, 0.657, 11.638], [1.116, 0.447, 8.077], [0.539, 5.192, 16.076], [8.209, 4.13, 6.468], [3.106, 8.949, 5.048], [5.175, 8.547, 17.257], [4.777, 7.49, 12.013], [9.471, 1.566, 10.644], [4.577, 1.627, 12.005], [8.014, 2.541, 6.7], [8.266, 6.064, 8.368], [4.896, 9.09, 15.731], [0.682, 6.831, 7.243], [0.907, 7.991, 6.165], [0.534, 8.811, 11.668], [6.171, 1.29, 11.924], [1.533, 2.036, 8.062], [9.988, 8.843, 13.005], [8.243, 2.182, 8.272], [1.586, 4.986, 10.008], [2.145, 10.183, 7.084], [6.48, 2.259, 6.292], [1.671, 9.698, 10.927], [10.131, 0.107, 7.513], [10.202, 5.732, 6.587], [5.751, 4.828, 14.176], [7.892, 6.78, 5.875], [8.597, 5.654, 6.819], [3.987, 2.076, 7.102], [8.492, 9.428, 5.636], [9.418, 6.184, 10.742], [1.54, 4.564, 11.569], [3.752, 6.507, 9.667], [8.234, 3.888, 10.445], [5.31, 1.259, 6.733], [0.48, 10.253, 5.078], [3.484, 1.907, 9.716], [3.064, 2.584, 8.3], [1.142, 10.218, 9.506], [6.408, 10.193, 12.037], [2.675, 5.5, 8.935], [4.264, 7.808, 10.523], [2.04, 5.885, 16.175], [0.317, 3.08, 19.728], [4.671, 7.776, 14.769], [2.093, 9.61, 21.715], [7.518, 4.903, 16.154], [0.323, 1.83, 16.26], [2.262, 9.551, 13.728], [9.091, 9.61, 21.714], [3.721, 9.853, 18.262], [2.106, 7.182, 19.469], [3.843, 9.284, 23.528], [3.952, 8.305, 19.615], [1.763, 1.462, 14.756], [0.28, 0.461, 19.84], [2.089, 1.637, 21.514], [0.25, 4.546, 18.223], [9.274, 8.467, 17.507], [3.844, 5.776, 19.832], [5.592, 4.358, 21.714], [7.43, 3.037, 19.675], [9.093, 4.362, 21.717], [5.561, 7.097, 19.416], [2.091, 8.564, 17.984], [3.842, 1.591, 23.468], [0.341, 6.843, 23.478], [3.844, 10.723, 21.997], [9.132, 5.88, 17.954], [7.342, 6.842, 23.473], [2.093, 4.362, 21.712], [2.062, 0.59, 17.972], [7.463, 0.51, 19.655], [3.788, 0.465, 19.93], [5.646, 1.883, 19.365], [0.345, 4.032, 23.527], [2.055, 7.297, 15.502], [5.592, 8.137, 23.104], [0.341, 10.725, 21.998], [9.017, 7.257, 19.395], [7.341, 4.032, 23.529], [0.401, 5.766, 19.873], [0.341, 9.285, 23.527], [9.09, 1.638, 21.517], [0.259, 8.276, 19.656], [7.396, 4.465, 18.164], [3.499, 5.185, 15.926], [5.678, 5.864, 17.781], [9.099, 1.875, 19.392], [0.387, 9.675, 18.127], [9.091, 8.138, 23.104], [9.093, 6.889, 21.52], [3.844, 6.842, 23.476], [5.592, 2.886, 23.103], [5.59, 1.637, 21.517], [0.342, 1.592, 23.47], [5.772, 6.008, 15.608], [7.34, 9.283, 23.528], [3.758, 2.887, 19.494], [5.59, 6.885, 21.52], [1.541, 3.054, 17.496], [9.092, 2.886, 23.103], [2.091, 8.139, 23.108], [7.278, 7.285, 15.119], [7.219, 8.264, 19.191], [0.342, 5.477, 22.005], [5.593, 9.608, 21.712], [3.843, 5.475, 22.002], [7.343, 1.591, 23.474], [2.005, 1.922, 19.452], [7.343, 5.474, 22.002], [2.091, 6.889, 21.523], [2.092, 2.887, 23.1], [7.343, 10.725, 22.0], [3.842, 4.033, 23.528], [7.576, 3.633, 14.301], [1.994, 5.675, 12.561], [5.787, 3.245, 17.813], [2.023, 5.853, 17.886], [9.292, 6.794, 15.758], [9.167, 3.293, 17.758], [0.754, 10.185, 16.027], [8.409, 10.081, 10.987], [9.75, 2.496, 14.771], [6.481, 8.381, 13.308], [9.48, 0.759, 17.586], [7.31, 9.828, 17.612], [7.32, 5.774, 19.849], [2.323, 3.117, 11.835], [9.822, 10.472, 13.06], [3.522, 10.025, 15.94], [5.428, 0.522, 17.926], [3.908, 4.415, 17.998], [2.76, 7.464, 13.467], [0.248, 1.865, 12.88]]}, "notes_on_the_results": {"known_limit": "Where our DFT code holds a lanthanide's 4f shell in the core, it uses pslibrary's PAW files with an added f projector. That projector was set by agreement with VASP, so a repeat in VASP isn't wholly independent. "}, "run_times": ["melt and quench of 2 cells with the learned potential PET-MAD, 64 runs (164 atoms): 2,499 to 4,549 s each on 4 vCPUs (AMD EPYC, Intel Xeon).", "r²SCAN relaxation in our DFT code, 127 runs (164 atoms): 147 to 1,082 s each on 16 vCPUs (AMD EPYC, Intel Xeon).", "HSE06 single point in our DFT code, 4 runs (164 atoms): 562 to 1,181 s each on 16 vCPUs (AMD EPYC, Intel Xeon)."]}